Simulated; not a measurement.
{"material": "PtSn₂ on Ge(001)", "family": "metallic compounds on silicon and germanium", "design": {"semiconductor": "Ge", "face": "(001)", "contact": "PtSn2"}, "name": "PtSn₂ on Ge(001)", "semiconductor": "Ge", "semiconductor_face": "(001)", "contact": "PtSn2", "contact_structure": "relaxed from COD 1539835", "contact_space_group": "Fm-3m", "spin": "none, so any magnetic order is left out", "terminating_element": null, "segregated_element": null, "method": "Periodic cells of alternating semiconductor and contact, each with two interfaces and its own orientation of the contact, which takes the strain. The learned potential PET-MAD chose each cell's endings and arrangement. Our DFT code then relaxed all but the semiconductor's middle in r²SCAN (PAW, 480 eV). A barrier joins r²SCAN's Fermi level to the bulk's HSE06 band edges through the electrostatic potential in that middle, with spin–orbit coupling in the valence edge. It and the interface energy are means of the cell's two interfaces. The interface energy is against the bulk semiconductor and the strained contact, whose strain energy is the learned potential's, at the chemical potentials given, which are in the middle of any range that is left free, and against the pure element for any added atoms. That with no reservoir has each cell at the potentials that favour it least, of those that the two crystals allow. A relaxation has settled once its forces are under 0.12 eV/Å and the next step promises under 0.03 eV, or once they are under 0.35 eV/Å and two steps have gained under 0.03 eV.", "check_against_measurements": {"summary": "This method failed its comparison with measurements on such contacts. Against published barriers of 12 compound contacts on Si and Ge, half of them sputtered nitrides and most with one reading, it was 0.30 eV off (root mean square). The difference between two contacts was 0.36 eV off, which is worse than the 0.26 eV of predicting none, and had the right sign in only 7 of 18 pairs that differ by 0.2 eV or more. Three of the nitrides, including the worst miss, had an amorphous layer at the interface, which the calculation lacks, but it fails without them too. SiGe and interface energies are unchecked. So these values are this method's, and aren't known to be a real contact's.", "properties": {}}, "known_limit": "In the comparison with measurements, six of the seven contacts on Ge whose electron barriers were calculated under 0.35 eV measure 0.49 to 0.60 eV. So a low calculated electron barrier on Ge, or a high one for holes, is probably not a real contact's.", "notes": ["every interface is clean and at 0 K; the search lets the outer 3 to 4 Å of each crystal mix, which for a reactive metal can take up most or all of the contact, as that may be only 11 Å thick", "the search is short and can miss the lowest arrangement, and the barriers have no image lowering or band bending", "the k-mesh is shifted to leave out the zone's centre, so states at a band's very edge aren't sampled; a negative barrier means that the Fermi level lies in the band, and its size is rough", "VASP supplied the band edges' small steps from the k-mesh to the true extrema, and the spin–orbit shift"], "caution": "Some of these results are doubtful; see the notes after them.", "electron_barrier_eV": 0.71, "hole_barrier_eV": -0.06, "hse06_band_gap_eV": 0.65, "interface_energy_J_per_m2": 0.67, "interface_energy_with_no_reservoir_J_per_m2": 0.93, "values_are": "means over the cells", "cells_without_a_result": 0, "barrier_standard_error_eV": 0.1, "barrier_standard_error_is": "from the 0.14 eV by which such a contact's cells usually scatter", "chemical_potentials_against_the_elements_eV": {"Ge": 0.0, "Pt": -0.78, "Sn": -0.39}, "cells": [{"contact_face": "(111)", "contact_strains_percent": [5.1, 1.1], "area_angstrom2": 96.6, "formula": "Ge100Pt20Sn34", "electron_barrier_eV": 0.69, "hole_barrier_eV": -0.03, "interface_energy_J_per_m2": 0.61, "k_mesh": [4, 2, 1], "largest_force_eV_per_angstrom": 0.096, "relaxation_settled": true, "thickest_mixed_layer_angstrom": 0.0, "contact_atoms": 54, "contact_atoms_over_3.6_angstrom_from_the_semiconductors": 35, "structure_from_the_learned_potential": {"lattice_angstrom": [[-8.027, 0.0, 0.0], [-4.013, -12.04, 0.0], [5.277, 3.624, 36.888]], "species": ["Sn", "Sn", "Sn", "Sn", "Sn", "Pt", "Pt", "Pt", "Pt", "Pt", "Sn", "Sn", "Sn", "Sn", "Ge", "Ge", "Ge", "Ge", "Ge", "Ge", "Ge", "Ge", "Ge", "Ge", "Ge", "Ge", "Ge", "Ge", "Ge", "Ge", "Ge", "Ge", "Ge", "Ge", "Ge", "Ge", "Ge", "Ge", "Ge", "Ge", "Ge", "Ge", "Ge", "Ge", "Ge", "Ge", "Ge", "Ge", "Ge", "Ge", "Ge", "Ge", "Ge", "Ge", "Ge", "Ge", "Ge", "Ge", "Ge", "Ge", "Ge", "Ge", "Ge", "Ge", "Ge", "Ge", "Ge", "Ge", "Ge", "Ge", "Ge", "Ge", "Ge", "Ge", "Ge", "Ge", "Ge", "Ge", "Ge", "Ge", "Ge", "Ge", "Ge", "Ge", "Ge", "Ge", "Ge", "Ge", "Ge", "Ge", "Ge", "Ge", "Ge", "Ge", "Ge", "Ge", "Ge", "Ge", "Ge", "Ge", "Ge", "Ge", "Ge", "Ge", "Ge", "Ge", "Ge", "Ge", "Ge", "Ge", "Ge", "Ge", "Ge", "Ge", "Pt", "Pt", "Pt", "Pt", "Pt", "Sn", "Sn", "Sn", "Sn", "Sn", "Sn", "Sn", "Sn", "Sn", "Sn", "Pt", "Pt", "Pt", "Pt", "Pt", "Sn", "Sn", "Sn", "Sn", "Sn", "Sn", "Sn", "Sn", "Sn", "Sn", "Pt", "Pt", "Pt", "Pt", "Pt", "Sn", "Sn", "Sn", "Sn", "Sn"], "cartesian_positions_angstrom": [[-5.852, -0.9, -14.658], [-1.83, -3.11, -14.646], [-6.059, -5.994, -14.774], [-6.05, -10.079, -14.781], [-9.675, -8.024, -14.75], [-4.358, -8.032, -14.279], [-8.629, -5.664, -13.843], [-8.623, -10.38, -13.844], [-0.516, -0.747, -13.764], [-4.524, -3.253, -13.761], [-3.309, -5.65, -13.325], [-11.324, -10.398, -13.322], [-7.123, -3.618, -12.97], [-3.128, -0.412, -12.991], [-8.148, -9.351, -11.564], [-8.153, -6.689, -11.561], [-8.056, -1.674, -11.466], [-4.041, -2.337, -11.452], [-3.985, -9.274, -11.058], [-3.984, -6.756, -11.049], [-6.147, -9.931, -10.076], [-6.151, -6.105, -10.072], [-2.0, -2.141, -10.041], [-6.018, -1.858, -10.043], [-9.937, -9.865, -9.87], [-9.938, -6.171, -9.864], [-2.039, -0.003, -8.69], [-6.054, -3.993, -8.687], [-9.987, -11.954, -8.557], [-1.958, -4.082, -8.553], [-6.095, -8.02, -8.485], [-9.975, -8.02, -8.305], [-4.034, -12.019, -7.196], [-4.034, -4.027, -7.195], [-7.991, -12.038, -7.133], [-7.99, -4.008, -7.128], [-4.055, -8.023, -7.076], [-7.99, -8.024, -6.956], [-8.012, -5.98, -5.646], [-8.025, -1.981, -5.716], [-4.028, -6.002, -5.691], [-4.012, -2.025, -5.717], [-8.012, -10.068, -5.647], [-4.028, -10.045, -5.691], [-6.02, -10.033, -4.257], [-6.02, -6.02, -4.257], [-10.033, -10.033, -4.257], [-2.007, -6.02, -4.257], [-2.007, -2.007, -4.257], [-6.02, -2.007, -4.257], [-6.02, -8.027, -2.838], [-6.02, -4.013, -2.838], [-10.033, -8.027, -2.838], [-2.007, -4.013, -2.838], [-2.007, 0.0, -2.838], [-6.02, 0.0, -2.838], [-4.013, -12.04, -1.419], [-4.013, -8.027, -1.419], [-8.027, -12.04, -1.419], [-8.027, -8.027, -1.419], [-8.027, -4.013, -1.419], [-4.013, -4.013, -1.419], [-4.013, -10.033, 0.0], [-4.013, -6.02, 0.0], [-8.027, -10.033, 0.0], [-8.027, -6.02, 0.0], [-8.027, -2.007, 0.0], [-4.013, -2.007, 0.0], [-6.02, -2.007, 1.419], [-10.033, -10.033, 1.419], [-2.007, -2.007, 1.419], [-6.02, -10.033, 1.419], [-6.02, -6.02, 1.419], [-2.007, -6.02, 1.419], [-6.02, 0.0, 2.838], [-10.033, -8.027, 2.838], [-2.007, 0.0, 2.838], [-6.02, -8.027, 2.838], [-6.02, -4.013, 2.838], [-2.007, -4.013, 2.838], [-4.013, -4.013, 4.257], [-8.027, -12.04, 4.257], [-8.027, -4.013, 4.257], [-4.013, -12.04, 4.257], [-4.013, -8.027, 4.257], [-8.027, -8.027, 4.257], [-3.964, -2.007, 5.632], [-8.008, -10.042, 5.735], [-8.059, -2.007, 5.59], [-4.043, -10.043, 5.717], [-3.994, -6.012, 5.734], [-8.057, -6.011, 5.717], [-6.037, -2.009, 6.879], [-1.963, -2.009, 7.074], [-10.054, -10.114, 7.13], [-6.041, -5.946, 7.13], [-10.026, -6.059, 7.256], [-6.012, -10.001, 7.256], [-6.073, -0.174, 8.435], [-6.072, -3.847, 8.433], [-6.043, -7.872, 8.628], [-10.058, -8.189, 8.628], [-1.926, -3.942, 8.633], [-1.924, -0.078, 8.634], [-4.037, -0.734, 9.742], [-4.038, -3.288, 9.748], [-7.919, -0.673, 10.017], [-7.919, -3.35, 10.014], [-8.032, -8.203, 10.078], [-4.019, -7.862, 10.083], [-4.93, -9.787, 11.365], [-8.938, -6.279, 11.37], [-8.812, -11.612, 11.791], [-4.797, -4.449, 11.798], [-7.353, -9.496, 12.12], [-3.336, -6.568, 12.12], [-11.421, -11.577, 12.195], [-7.411, -4.476, 12.193], [-3.734, -2.001, 12.305], [-6.13, -6.992, 12.936], [-10.142, -9.073, 12.953], [-6.401, -2.009, 13.018], [-2.066, -4.107, 13.025], [-6.072, -11.944, 13.04], [-7.396, -9.331, 14.867], [-3.392, -6.727, 14.865], [-11.404, -11.575, 14.944], [-7.406, -4.488, 14.936], [-3.536, -1.997, 15.017], [-10.088, -9.178, 15.768], [-6.076, -6.9, 15.739], [-2.076, -4.369, 15.767], [-6.162, -1.995, 15.792], [-6.085, -11.676, 15.8], [-4.786, -4.442, 16.64], [-0.776, -2.0, 16.64], [-8.778, -11.58, 16.692], [-4.741, -9.247, 16.648], [-8.775, -6.84, 16.619], [-10.074, -9.231, 18.568], [-6.04, -6.898, 18.498], [-2.051, -4.407, 18.513], [-6.049, -1.93, 18.526], [-6.05, -11.607, 18.578], [-8.737, -11.562, 19.468], [-4.722, -9.276, 19.448], [-8.756, -6.802, 19.382], [-4.671, -4.412, 19.38], [-0.736, -2.008, 19.401], [-3.429, -6.861, 20.259], [-7.332, -4.411, 19.976], [-3.429, -1.946, 20.259], [-11.426, -11.728, 20.373], [-7.413, -9.122, 20.366]]}, "structure_relaxed_in_r2scan": {"lattice_angstrom": [[-8.027, 0.0, 0.0], [-4.013, -12.04, 0.0], [5.203, 3.621, 36.867]], "species": ["Sn", "Sn", "Sn", "Sn", "Sn", "Pt", "Pt", "Pt", "Pt", "Pt", "Sn", "Sn", "Sn", "Sn", "Ge", "Ge", "Ge", "Ge", "Ge", "Ge", "Ge", "Ge", "Ge", "Ge", "Ge", "Ge", "Ge", "Ge", "Ge", "Ge", "Ge", "Ge", "Ge", "Ge", "Ge", "Ge", "Ge", "Ge", "Ge", "Ge", "Ge", "Ge", "Ge", "Ge", "Ge", "Ge", "Ge", "Ge", "Ge", "Ge", "Ge", "Ge", "Ge", "Ge", "Ge", "Ge", "Ge", "Ge", "Ge", "Ge", "Ge", "Ge", "Ge", "Ge", "Ge", "Ge", "Ge", "Ge", "Ge", "Ge", "Ge", "Ge", "Ge", "Ge", "Ge", "Ge", "Ge", "Ge", "Ge", "Ge", "Ge", "Ge", "Ge", "Ge", "Ge", "Ge", "Ge", "Ge", "Ge", "Ge", "Ge", "Ge", "Ge", "Ge", "Ge", "Ge", "Ge", "Ge", "Ge", "Ge", "Ge", "Ge", "Ge", "Ge", "Ge", "Ge", "Ge", "Ge", "Ge", "Ge", "Ge", "Ge", "Ge", "Ge", "Pt", "Pt", "Pt", "Pt", "Pt", "Sn", "Sn", "Sn", "Sn", "Sn", "Sn", "Sn", "Sn", "Sn", "Sn", "Pt", "Pt", "Pt", "Pt", "Pt", "Sn", "Sn", "Sn", "Sn", "Sn", "Sn", "Sn", "Sn", "Sn", "Sn", "Pt", "Pt", "Pt", "Pt", "Pt", "Sn", "Sn", "Sn", "Sn", "Sn"], "cartesian_positions_angstrom": [[-5.848, -0.921, -14.625], [-1.824, -3.095, -14.623], [-6.005, -5.925, -14.739], [-5.992, -10.157, -14.762], [-9.655, -8.028, -14.733], [-4.355, -8.025, -14.184], [-8.628, -5.654, -13.859], [-8.617, -10.388, -13.863], [-0.541, -0.72, -13.787], [-4.543, -3.272, -13.785], [-3.283, -5.621, -13.275], [-11.3, -10.416, -13.289], [-7.123, -3.651, -12.894], [-3.109, -0.348, -12.883], [-8.15, -9.361, -11.566], [-8.149, -6.697, -11.566], [-8.08, -1.651, -11.458], [-4.067, -2.341, -11.455], [-3.994, -9.288, -11.028], [-3.99, -6.751, -11.014], [-6.174, -9.961, -10.074], [-6.177, -6.088, -10.069], [-2.025, -2.149, -10.024], [-6.042, -1.864, -10.022], [-9.934, -9.888, -9.862], [-9.928, -6.164, -9.856], [-2.056, -0.016, -8.676], [-6.07, -3.994, -8.673], [-9.998, -11.962, -8.541], [-1.967, -4.088, -8.54], [-6.095, -8.026, -8.502], [-9.97, -8.028, -8.315], [-4.048, -12.021, -7.191], [-4.045, -4.031, -7.193], [-8.0, -12.035, -7.125], [-7.997, -4.016, -7.121], [-4.057, -8.026, -7.088], [-7.982, -8.026, -6.965], [-8.013, -5.986, -5.649], [-8.028, -1.984, -5.716], [-4.031, -6.006, -5.697], [-4.015, -2.026, -5.718], [-8.012, -10.067, -5.65], [-4.03, -10.046, -5.697], [-6.02, -10.033, -4.257], [-6.02, -6.02, -4.257], [-10.033, -10.033, -4.257], [-2.007, -6.02, -4.257], [-2.007, -2.007, -4.257], [-6.02, -2.007, -4.257], [-6.02, -8.027, -2.838], [-6.02, -4.013, -2.838], [-10.033, -8.027, -2.838], [-2.007, -4.013, -2.838], [-2.007, 0.0, -2.838], [-6.02, 0.0, -2.838], [-4.013, -12.04, -1.419], [-4.013, -8.027, -1.419], [-8.027, -12.04, -1.419], [-8.027, -8.027, -1.419], [-8.027, -4.013, -1.419], [-4.013, -4.013, -1.419], [-4.013, -10.033, 0.0], [-4.013, -6.02, 0.0], [-8.027, -10.033, 0.0], [-8.027, -6.02, 0.0], [-8.027, -2.007, 0.0], [-4.013, -2.007, 0.0], [-6.02, -2.007, 1.419], [-10.033, -10.033, 1.419], [-2.007, -2.007, 1.419], [-6.02, -10.033, 1.419], [-6.02, -6.02, 1.419], [-2.007, -6.02, 1.419], [-6.02, 0.0, 2.838], [-10.033, -8.027, 2.838], [-2.007, 0.0, 2.838], [-6.02, -8.027, 2.838], [-6.02, -4.013, 2.838], [-2.007, -4.013, 2.838], [-4.013, -4.013, 4.257], [-8.027, -12.04, 4.257], [-8.027, -4.013, 4.257], [-4.013, -12.04, 4.257], [-4.013, -8.027, 4.257], [-8.027, -8.027, 4.257], [-3.979, -2.007, 5.635], [-7.999, -10.043, 5.729], [-8.086, -2.006, 5.59], [-4.045, -10.044, 5.708], [-3.99, -6.011, 5.729], [-8.063, -6.012, 5.705], [-6.065, -2.006, 6.871], [-1.986, -2.007, 7.078], [-10.053, -10.094, 7.106], [-6.045, -5.965, 7.104], [-10.021, -6.057, 7.239], [-6.005, -10.0, 7.242], [-6.096, -0.145, 8.398], [-6.101, -3.873, 8.389], [-6.031, -7.882, 8.615], [-10.05, -8.172, 8.613], [-1.918, -3.952, 8.626], [-1.92, -0.066, 8.631], [-4.07, -0.727, 9.685], [-4.075, -3.301, 9.664], [-7.925, -0.672, 10.013], [-7.925, -3.34, 10.01], [-8.022, -8.226, 10.069], [-4.009, -7.847, 10.081], [-4.914, -9.827, 11.316], [-8.912, -6.247, 11.332], [-8.759, -11.655, 11.771], [-4.742, -4.404, 11.751], [-7.318, -9.496, 12.145], [-3.303, -6.559, 12.152], [-11.392, -11.581, 12.209], [-7.367, -4.482, 12.202], [-3.679, -1.996, 12.444], [-6.089, -6.992, 12.933], [-10.099, -9.072, 12.933], [-6.36, -2.004, 13.022], [-2.05, -4.133, 13.032], [-6.061, -11.906, 13.069], [-7.383, -9.319, 14.855], [-3.367, -6.743, 14.86], [-11.375, -11.578, 14.937], [-7.376, -4.495, 14.923], [-3.506, -2.007, 15.08], [-10.079, -9.183, 15.763], [-6.061, -6.898, 15.742], [-2.047, -4.383, 15.778], [-6.155, -2.0, 15.806], [-6.071, -11.671, 15.814], [-4.78, -4.469, 16.64], [-0.762, -1.992, 16.664], [-8.772, -11.558, 16.69], [-4.733, -9.238, 16.653], [-8.778, -6.833, 16.623], [-10.081, -9.226, 18.553], [-6.058, -6.902, 18.502], [-2.047, -4.408, 18.515], [-6.057, -1.928, 18.532], [-6.053, -11.617, 18.567], [-8.758, -11.556, 19.47], [-4.738, -9.28, 19.456], [-8.774, -6.789, 19.378], [-4.674, -4.401, 19.371], [-0.757, -1.999, 19.413], [-3.466, -6.854, 20.258], [-7.324, -4.4, 20.055], [-3.461, -1.933, 20.266], [-11.45, -11.7, 20.368], [-7.44, -9.134, 20.365]]}}, {"contact_face": "(100)", "contact_strains_percent": [-2.1, -2.1], "area_angstrom2": 80.5, "formula": "Ge91Pt20Sn32", "electron_barrier_eV": 0.73, "hole_barrier_eV": -0.08, "interface_energy_J_per_m2": 0.74, "k_mesh": [4, 4, 1], "largest_force_eV_per_angstrom": 0.061, "relaxation_settled": true, "thickest_mixed_layer_angstrom": 0.0, "contact_atoms": 52, "contact_atoms_over_3.6_angstrom_from_the_semiconductors": 34, "structure_from_the_learned_potential": {"lattice_angstrom": [[4.013, 8.027, 0.0], [-8.027, 4.013, 0.0], [-2.576, -1.827, 40.018]], "species": ["Sn", "Sn", "Sn", "Sn", "Sn", "Sn", "Sn", "Sn", "Pt", "Pt", "Pt", "Pt", "Ge", "Ge", "Ge", "Ge", "Ge", "Ge", "Ge", "Ge", "Ge", "Ge", "Ge", "Ge", "Ge", "Ge", "Ge", "Ge", "Ge", "Ge", "Ge", "Ge", "Ge", "Ge", "Ge", "Ge", "Ge", "Ge", "Ge", "Ge", "Ge", "Ge", "Ge", "Ge", "Ge", "Ge", "Ge", "Ge", "Ge", "Ge", "Ge", "Ge", "Ge", "Ge", "Ge", "Ge", "Ge", "Ge", "Ge", "Ge", "Ge", "Ge", "Ge", "Ge", "Ge", "Ge", "Ge", "Ge", "Ge", "Ge", "Ge", "Ge", "Ge", "Ge", "Ge", "Ge", "Ge", "Ge", "Ge", "Ge", "Ge", "Ge", "Ge", "Ge", "Ge", "Ge", "Ge", "Ge", "Ge", "Ge", "Ge", "Ge", "Ge", "Ge", "Ge", "Ge", "Ge", "Ge", "Ge", "Ge", "Ge", "Ge", "Ge", "Pt", "Pt", "Pt", "Pt", "Sn", "Sn", "Sn", "Sn", "Sn", "Sn", "Sn", "Sn", "Pt", "Pt", "Pt", "Pt", "Sn", "Sn", "Sn", "Sn", "Sn", "Sn", "Sn", "Sn", "Pt", "Pt", "Pt", "Pt", "Sn", "Sn", "Sn", "Sn", "Sn", "Sn", "Sn", "Sn", "Pt", "Pt", "Pt", "Pt"], "cartesian_positions_angstrom": [[1.979, 3.998, -15.123], [-2.905, 8.985, -14.99], [-0.063, 10.032, -14.811], [-5.141, 5.08, -14.865], [3.973, 7.993, -14.748], [-1.249, 3.118, -14.711], [1.023, 7.003, -14.69], [-2.076, 6.034, -14.636], [0.842, 2.188, -13.451], [-4.908, 9.737, -13.389], [-3.391, 4.062, -13.156], [-0.893, 8.052, -13.076], [1.256, 4.36, -12.317], [-3.244, 8.238, -12.157], [-4.046, 2.069, -11.678], [-3.913, 5.855, -11.465], [-0.09, 6.295, -11.437], [0.048, 1.297, -11.318], [-4.162, 10.77, -11.231], [-2.055, 1.912, -10.096], [-1.988, 10.095, -10.071], [-5.962, 5.948, -10.008], [-1.992, 5.926, -9.931], [1.898, 6.214, -9.859], [2.001, 4.032, -8.636], [-2.013, 8.039, -8.614], [-1.965, 3.905, -8.588], [-5.961, 4.0, -8.49], [1.945, 8.136, -8.405], [-4.02, 8.045, -7.171], [0.024, 3.983, -7.143], [-3.952, 3.989, -7.102], [-8.008, 4.032, -7.091], [-0.077, 8.059, -7.067], [-0.006, 10.045, -5.651], [-4.004, 6.034, -5.709], [-4.016, 10.032, -5.693], [0.012, 2.013, -5.671], [-0.007, 6.006, -5.699], [2.007, 6.02, -4.257], [-2.007, 2.007, -4.257], [-2.007, 6.02, -4.257], [-2.007, 10.033, -4.257], [-6.02, 6.02, -4.257], [2.007, 8.027, -2.838], [-2.007, 4.013, -2.838], [-2.007, 8.027, -2.838], [-6.02, 4.013, -2.838], [-6.02, 8.027, -2.838], [-4.013, 8.027, -1.419], [0.0, 0.0, -1.419], [0.0, 4.013, -1.419], [0.0, 8.027, -1.419], [-4.013, 4.013, -1.419], [-4.013, 10.033, 0.0], [0.0, 2.007, 0.0], [0.0, 6.02, 0.0], [0.0, 10.033, 0.0], [-4.013, 6.02, 0.0], [-2.007, 6.02, 1.419], [-2.007, 10.033, 1.419], [-6.02, 6.02, 1.419], [2.007, 6.02, 1.419], [-2.007, 2.007, 1.419], [-2.007, 8.027, 2.838], [-6.02, 4.013, 2.838], [-6.02, 8.027, 2.838], [2.007, 8.027, 2.838], [-2.007, 4.013, 2.838], [0.0, 4.013, 4.257], [0.0, 8.027, 4.257], [-4.013, 4.013, 4.257], [-4.013, 8.027, 4.257], [0.0, 0.0, 4.257], [-0.018, 6.012, 5.677], [0.017, 10.034, 5.7], [-4.005, 6.002, 5.69], [-4.022, 10.047, 5.661], [-0.022, 2.015, 5.694], [1.996, 6.055, 7.071], [-2.025, 10.045, 7.082], [-6.028, 6.039, 7.089], [-2.002, 5.952, 7.141], [-2.005, 2.013, 7.184], [-5.896, 8.073, 8.463], [-2.037, 8.015, 8.469], [-6.078, 4.03, 8.512], [1.963, 7.998, 8.589], [-2.014, 3.985, 8.692], [0.205, 3.995, 9.924], [-0.12, 8.176, 9.93], [-4.031, 11.683, 9.964], [-3.94, 7.982, 9.996], [-4.176, 4.098, 10.041], [-0.003, 6.089, 11.154], [-0.404, 10.121, 11.444], [-4.398, 6.121, 11.52], [-3.757, 9.813, 11.654], [-0.198, 1.038, 11.918], [1.284, 2.908, 11.978], [-2.173, 2.396, 12.248], [1.959, 6.166, 12.615], [-1.572, 4.831, 12.66], [-1.911, 10.124, 13.391], [-3.4, 6.079, 13.774], [2.396, 8.373, 13.84], [0.644, 4.309, 13.932], [-4.661, 4.094, 15.004], [0.264, 9.282, 15.146], [-2.594, 8.236, 15.182], [-3.585, 11.238, 15.188], [-5.426, 7.16, 15.273], [-0.535, 2.285, 15.311], [1.468, 6.341, 15.478], [-1.503, 5.236, 15.488], [-2.649, 3.199, 16.906], [-6.55, 5.179, 16.883], [-0.597, 7.308, 17.016], [-4.544, 9.25, 16.968], [-1.603, 5.226, 18.621], [-4.591, 4.22, 18.536], [-5.6, 7.223, 18.532], [-0.579, 2.206, 18.516], [0.434, 9.268, 18.593], [-2.591, 8.256, 18.598], [-3.571, 11.263, 18.566], [1.437, 6.241, 18.639], [2.426, 8.244, 20.246], [-1.563, 10.246, 20.232], [0.404, 4.228, 20.219], [-3.595, 6.23, 20.215], [-0.604, 2.232, 21.825], [0.411, 9.241, 21.945], [-4.579, 4.218, 21.851], [-3.584, 11.236, 21.851], [1.398, 6.241, 21.925], [-1.603, 5.234, 21.944], [-2.572, 8.23, 21.878], [-5.598, 7.238, 21.811], [-4.593, 9.25, 23.476], [-0.593, 7.228, 23.587], [-6.538, 5.178, 23.443], [-2.684, 3.26, 23.562]]}, "structure_relaxed_in_r2scan": {"lattice_angstrom": [[4.013, 8.027, 0.0], [-8.027, 4.013, 0.0], [-2.578, -1.847, 40.01]], "species": ["Sn", "Sn", "Sn", "Sn", "Sn", "Sn", "Sn", "Sn", "Pt", "Pt", "Pt", "Pt", "Ge", "Ge", "Ge", "Ge", "Ge", "Ge", "Ge", "Ge", "Ge", "Ge", "Ge", "Ge", "Ge", "Ge", "Ge", "Ge", "Ge", "Ge", "Ge", "Ge", "Ge", "Ge", "Ge", "Ge", "Ge", "Ge", "Ge", "Ge", "Ge", "Ge", "Ge", "Ge", "Ge", "Ge", "Ge", "Ge", "Ge", "Ge", "Ge", "Ge", "Ge", "Ge", "Ge", "Ge", "Ge", "Ge", "Ge", "Ge", "Ge", "Ge", "Ge", "Ge", "Ge", "Ge", "Ge", "Ge", "Ge", "Ge", "Ge", "Ge", "Ge", "Ge", "Ge", "Ge", "Ge", "Ge", "Ge", "Ge", "Ge", "Ge", "Ge", "Ge", "Ge", "Ge", "Ge", "Ge", "Ge", "Ge", "Ge", "Ge", "Ge", "Ge", "Ge", "Ge", "Ge", "Ge", "Ge", "Ge", "Ge", "Ge", "Ge", "Pt", "Pt", "Pt", "Pt", "Sn", "Sn", "Sn", "Sn", "Sn", "Sn", "Sn", "Sn", "Pt", "Pt", "Pt", "Pt", "Sn", "Sn", "Sn", "Sn", "Sn", "Sn", "Sn", "Sn", "Pt", "Pt", "Pt", "Pt", "Sn", "Sn", "Sn", "Sn", "Sn", "Sn", "Sn", "Sn", "Pt", "Pt", "Pt", "Pt"], "cartesian_positions_angstrom": [[1.972, 3.997, -15.108], [-2.872, 8.988, -14.965], [-0.046, 10.042, -14.787], [-5.137, 5.082, -14.833], [3.964, 8.005, -14.718], [-1.25, 3.145, -14.697], [1.04, 7.028, -14.642], [-2.071, 6.035, -14.619], [0.826, 2.189, -13.439], [-4.894, 9.734, -13.394], [-3.396, 4.065, -13.106], [-0.913, 8.074, -13.065], [1.227, 4.374, -12.303], [-3.256, 8.222, -12.122], [-4.069, 2.072, -11.653], [-3.936, 5.849, -11.416], [-0.084, 6.306, -11.416], [0.054, 1.296, -11.296], [-4.14, 10.768, -11.224], [-2.051, 1.915, -10.098], [-1.992, 10.09, -10.044], [-5.971, 5.912, -9.962], [-1.99, 5.936, -9.908], [1.918, 6.198, -9.863], [1.998, 4.022, -8.626], [-2.008, 8.038, -8.589], [-1.975, 3.903, -8.576], [-5.971, 3.98, -8.449], [1.94, 8.126, -8.408], [-4.021, 8.039, -7.163], [0.018, 3.98, -7.138], [-3.956, 3.98, -7.085], [-8.024, 4.028, -7.081], [-0.069, 8.056, -7.058], [-0.005, 10.039, -5.642], [-4.004, 6.029, -5.707], [-4.019, 10.025, -5.691], [0.012, 2.012, -5.669], [-0.008, 6.004, -5.699], [2.007, 6.02, -4.257], [-2.007, 2.007, -4.257], [-2.007, 6.02, -4.257], [-2.007, 10.033, -4.257], [-6.02, 6.02, -4.257], [2.007, 8.027, -2.838], [-2.007, 4.013, -2.838], [-2.007, 8.027, -2.838], [-6.02, 4.013, -2.838], [-6.02, 8.027, -2.838], [-4.013, 8.027, -1.419], [0.0, 0.0, -1.419], [0.0, 4.013, -1.419], [0.0, 8.027, -1.419], [-4.013, 4.013, -1.419], [-4.013, 10.033, 0.0], [0.0, 2.007, 0.0], [0.0, 6.02, 0.0], [0.0, 10.033, 0.0], [-4.013, 6.02, 0.0], [-2.007, 6.02, 1.419], [-2.007, 10.033, 1.419], [-6.02, 6.02, 1.419], [2.007, 6.02, 1.419], [-2.007, 2.007, 1.419], [-2.007, 8.027, 2.838], [-6.02, 4.013, 2.838], [-6.02, 8.027, 2.838], [2.007, 8.027, 2.838], [-2.007, 4.013, 2.838], [0.0, 4.013, 4.257], [0.0, 8.027, 4.257], [-4.013, 4.013, 4.257], [-4.013, 8.027, 4.257], [0.0, 0.0, 4.257], [-0.011, 6.008, 5.671], [0.016, 10.03, 5.698], [-3.994, 6.0, 5.683], [-4.013, 10.051, 5.658], [-0.016, 2.016, 5.691], [2.005, 6.051, 7.06], [-2.018, 10.05, 7.078], [-6.013, 6.035, 7.072], [-1.989, 5.952, 7.131], [-2.001, 1.999, 7.176], [-5.887, 8.065, 8.44], [-2.021, 8.014, 8.451], [-6.064, 4.036, 8.504], [1.984, 7.985, 8.59], [-2.006, 3.977, 8.67], [0.213, 4.009, 9.88], [-0.105, 8.18, 9.924], [-4.01, 11.678, 9.962], [-3.92, 7.96, 9.974], [-4.157, 4.106, 10.026], [0.01, 6.074, 11.138], [-0.418, 10.119, 11.42], [-4.404, 6.104, 11.508], [-3.737, 9.798, 11.611], [-0.182, 1.038, 11.912], [1.277, 2.924, 11.935], [-2.181, 2.394, 12.222], [1.992, 6.15, 12.582], [-1.582, 4.845, 12.633], [-1.922, 10.142, 13.362], [-3.409, 6.06, 13.775], [2.386, 8.366, 13.813], [0.657, 4.344, 13.913], [-4.68, 4.096, 15.016], [0.275, 9.288, 15.15], [-2.588, 8.24, 15.142], [-3.595, 11.252, 15.164], [-5.419, 7.176, 15.263], [-0.554, 2.298, 15.286], [1.452, 6.378, 15.454], [-1.502, 5.227, 15.482], [-2.649, 3.193, 16.931], [-6.592, 5.208, 16.889], [-0.612, 7.292, 17.034], [-4.557, 9.276, 16.959], [-1.616, 5.226, 18.624], [-4.614, 4.236, 18.521], [-5.618, 7.236, 18.523], [-0.593, 2.208, 18.531], [0.415, 9.263, 18.588], [-2.606, 8.263, 18.585], [-3.59, 11.28, 18.561], [1.426, 6.249, 18.645], [2.401, 8.258, 20.266], [-1.584, 10.262, 20.214], [0.388, 4.237, 20.233], [-3.613, 6.242, 20.204], [-0.605, 2.236, 21.841], [0.389, 9.26, 21.95], [-4.577, 4.219, 21.846], [-3.589, 11.233, 21.865], [1.398, 6.246, 21.939], [-1.617, 5.255, 21.949], [-2.573, 8.238, 21.869], [-5.607, 7.24, 21.823], [-4.599, 9.25, 23.469], [-0.589, 7.228, 23.57], [-6.533, 5.165, 23.438], [-2.677, 3.286, 23.546]]}}], "notes_on_the_results": {"notes": ["at hole barriers under 0.02 eV the Fermi level is inside r²SCAN's own valence band, whose holes may hold the barrier up", "the search could add or remove atoms at the chemical potentials given, as if from a reservoir, and the interface energy includes what that gained; had the two crystals been their only source, with pure elements left over, the same cells would give 0.93 J/m², or less if those elements reacted in turn"]}, "run_times": ["structure search with the learned potential PET-MAD, 2 runs (143 to 154 atoms): 670 to 713 s each on 16 vCPUs (AMD EPYC).", "r²SCAN relaxation in our DFT code, 2 runs (143 to 154 atoms): 228 to 260 s each on 16 vCPUs (Intel Xeon).", "r²SCAN single point in our DFT code (154 atoms): 331 s on 60 vCPUs (AMD EPYC).", "r²SCAN single point in our DFT code (143 atoms): 279 s on 60 vCPUs (Intel Xeon)."]}